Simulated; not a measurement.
{"formula": "Na3BP2", "space_group": "P2_1/c", "property": "point defect", "of": {"defect": "S on P's site", "site": ["P", "4e", 0.002, 0.7241, 0.3644]}, "method": {"name": "r²SCAN supercell at one k-point, searched from several starting structures in PBEsol, corrected for its size, and set against HSE06's band edges", "program": "VASP 6.6.1, with our DFT code for the band edges and the permittivity, and pydefect 0.10.1 for the correction"}, "notes": ["Charges from +1 to −1 were calculated, in a supercell of 72 atoms whose images lie 11.6 Å apart. There, at one mean-value k-point, away from Γ, VASP relaxed eleven defect structures with PBEsol, and then, with r²SCAN, the best at each charge that the defect held. A relaxation stops, often at its first step in the second functional, once it is predicted to gain under 4 meV more in the first or 8 meV in the second, and that gain is counted. One that runs out of steps may have up to 50 meV left. The size correction (after Kumagai and Oba) uses a static permittivity of 7.0 to 12.3 by axis. Of two sites it is on the one that is lowest at a charge of +1, by 0.02 eV in PBEsol. Its other charges were started only there, and on another site its levels may differ.", "The remaining notes are on the crystal's structure and ground state.", "The gap in r²SCAN is typically 20 to 30% too narrow, by our tests."], "caution": "Some of these results are doubtful; see the notes after them.", "structure": {"cell": {"a": 6.97, "b": 9.227, "c": 9.112, "beta": 110.91}, "sites": [["Na", "4e", 0.2226, 0.0258, 0.3898], ["Na", "4e", 0.2417, 0.0676, 0.9761], ["Na", "4e", 0.2628, 0.7144, 0.1823], ["B", "4e", 0.226, 0.1715, 0.6821], ["P", "4e", 0.002, 0.7241, 0.3644], ["P", "4e", 0.4475, 0.0605, 0.732]], "relaxed_in": "r²SCAN", "starting_structure": "a measured one from the Crystallography Open Database"}, "values": {"host_band_gap_eV": 2.61, "stable_charges": [1, 0, -1], "transition_levels": [{"charges": "+1/0", "above_valence_band_eV": 1.45, "below_conduction_band_eV": 1.16, "kind": "electron localised at the defect"}, {"charges": "0/-1", "above_valence_band_eV": null, "below_conduction_band_eV": null}], "formation_energy_with_fermi_level_at_valence_band_top_eV": {"+1": 0.36, "0": 1.81, "-1": 4.37}, "formation_energy_with_fermi_level_in_mid_gap_eV": 1.67, "growth_for_these_energies": {"favours_the_defect": "most", "chemical_potentials_from_elements_at_0_K_eV": {"S": -3.04, "P": -0.71}, "in_equilibrium_with": ["the phases into which the crystal would decompose, in its place", "solid BP from the Materials Project", "solid Na₃P from the Materials Project", "solid B₆P from the Materials Project", "solid Na₂S from the Materials Project"]}, "unpaired_electrons": {"+1": 0, "0": 1, "-1": 0}, "capture_of_a_carrier": {"charge_before": 0, "captures": "hole", "zero_phonon_line_eV": 1.45, "relaxation_energy_eV": 1.14, "mean_phonon_energy_meV": 48, "huang_rhys_factor": 23.7, "classical_barrier_to_nonradiative_capture_eV": 0.02, "emission_peak_if_radiative_eV": null, "emission_width_at_300_K_eV": null}}, "ground_state": {"method": "r²SCAN", "program": "our DFT code", "energy_above_hull_meV_per_atom": 6, "magnetic_order": "none"}, "notes_on_the_results": {"notes": ["Aligned by the mean electrostatic potential, HSE06's valence-band top lies 0.24 eV below r²SCAN's, and its conduction-band bottom 0.06 eV above r²SCAN's, whose gap is 2.31 eV with the supercell's settings. Unless it is said below, a deep level stays put while those edges move, so its depth changes by that edge's shift.", "At the level (+1/0) the electron is localised on and around one B (one with 1 P and 1 S neighbours). Its energy is taken from the orbital that it fills, in the distorted cell with that orbital empty, since r²SCAN would spread it out, and moves with the conduction-band bottom from r²SCAN to HSE06. The level (0/−1) isn't settled, since if the localised electron comes out too deep, it comes out too near the conduction band. The crossing (+1/−1) doesn't depend on that, and lies 2.00 eV above the valence-band top.", "At a charge of +1, it has 1 B at 1.72 Å, where P had 1 B at 1.78 Å. At a charge of −1, it has 1 B at 1.91 Å and 4 Na at 2.71 to 2.76 Å, where P had 1 B at 1.78 Å and 2 Na at 2.87 Å, and lies 0.5 Å off the site, and one B atom has moved 0.8 Å off its site. At a charge of 0 the defect has the localised electron. 43% of its orbital is on one B, with 23% on one P and 17% on one S nearby. The B's bond to S, of 1.72 Å, lengthens by 0.09 Å, and its bond to P, of 1.73 Å, lengthens by 0.07 Å. The angle between those two bonds closes from 180° to 147°.", "These energies put the crystal 6 meV per atom above its competing phases of other formulas, which is within the functional's error, so it is taken as level with them, which narrows the chemical potentials' range or fixes them.", "At a charge of 0 the defect can capture a hole from the valence-band top, which frees 1.45 eV. The atoms then move, by 4.2 amu^½ Å in mass-weighted distance, and give 1.14 eV to phonons, so the emission peaks at 0.31 eV. Of that relaxation, 0.20 eV is the correction for the cell's size, mostly for the ions' polarisation beyond it. The motion and its forces are only those within the cell. By the forces that set off that motion, the phonons' mean energy is 48 meV, and so the Huang–Rhys factor is 24. That makes the band 0.55 eV wide at half its height in the cold, and 0.65 eV at 300 K. The two states' parabolas cross 0.02 eV up, which is the classical barrier to capture without light. Any error in HSE06's gap passes into these energies. Stiff modes rule the phonons' mean energy, so the Huang–Rhys factor is a lower bound. By these energies so much of what the capture frees goes to phonons that it would hardly give light, so its peak and width are only for information. In our tests in GaN, this method's emission peaks were 0.15 to 0.9 eV too low.", "By this method an electron also traps itself in the perfect crystal, by perhaps 0.22 eV, so no more than the rest of its depth binds it to the defect.", "These numbers aren't settled, and are only for information. Counted from the valence-band top, the runs put the level (0/−1) at 2.56 eV.", "Only the nearest neighbours are listed, so longer bonds may be left out. HSE06 often makes so wide a gap too narrow, by a few tenths of an eV or, in the widest, by over 2 eV, so levels may lie further from one edge or both than is given, and one just inside the true gap may be missed. The edges' error also passes into the formation energies of charged states, and of those with a shallow or localised carrier.", "The remaining notes are on the crystal's structure and ground state.", "An estimate puts this formula's other structure higher. It rests on a stored DFT result in our DFT code's r²SCAN+rVV10, shifted by a fit to the scale of our DFT code's r²SCAN. Only the shift depends on a structure that a learned potential relaxed."], "on_the_method": {"known_error": "Twenty donors' levels were 0.15 eV from measured ones on average, but the seven deeper than 0.1 eV were 0.4 off and the worst 1.4; formation energies were 0.5 eV off for Schottky and Frenkel pairs, nearly all in halides, and a like calculation of neutral oxygen vacancies was 0.8 eV off."}}, "run_times": {"this_property": ["Our DFT code, r²SCAN single point (24 atoms, 20 k-points): 23 s on 4 vCPUs (AMD EPYC 7R43).", "Our DFT code, HSE06 single point with band energies (24 atoms, 20 k-points, bands at 4 k-points): 3.0 min on 32 vCPUs (Intel Xeon).", "Our DFT code, r²SCAN single point with band energies (24 atoms, 40 k-points, bands at 4 k-points): 9 s on 16 vCPUs (AMD EPYC).", "Our DFT code, r²SCAN DFPT Γ-point phonons, permittivity and Born charges with their ground state (24 atoms, 24 k-points, further k-points of its own for the field's response): 60 s on 16 vCPUs (AMD EPYC).", "pydefect, finite-size charge corrections, 13 runs: 2 to 3 s each on 4 vCPUs (AMD EPYC), summing to 29 s.", "Its runs, timed or not, include those on the perfect crystal, and any on an element, but not those behind its hull of competing phases."]}}